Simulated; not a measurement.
{"formula": "Y5IrS4", "space_group": "I4/mmm", "property": "relaxed structure and formation energy", "method": {"name": "r²SCAN", "program": "dft", "known_error": "On compounds other than oxides and halides in our tests, it missed measured formation enthalpies by 0.06 eV per atom and volumes by 1.6% on average. Its competing phases and elements may have used any of our builds. Put on one zero, their energies agreed within 0.13 meV per atom in nine of ten, but about one magnetic run in fifty ended in another state."}, "notes": ["A learned potential took the relaxation's first steps, and DFT finished it. No distortion of lower symmetry was looked for, except any that an order of spins or orbitals brings, so the crystal may be unstable against one.", "The values with spin–orbit coupling rest on a further run, with no atom moved. All the others leave it out.", "The hull is built from a list of measured and predicted phases of these elements, in the same method. Most of those were relaxed by a learned potential and then loosely by DFT, which in a few left the potential's cell as it was.", "In our tests the cohesive energies of 22 transition metals missed by 0.4 eV per atom on average, and a compound carries its elements' errors in proportion.", "The states at the Fermi level are averaged over about 0.1 eV.", "A label such as Y1 counts that element's sites, in the structure's order.", "The formation energy is relative to hcp Y (ferromagnetic in r²SCAN, unlike the real metal; the moments lower that metal by about 40 meV per Y atom), fcc Ir and orthorhombic S₈.", "Our list of phases has no other structure of this formula, so none was compared."], "structure": {"cell": {"a": 3.939, "c": 28.127}, "sites": [["Y", "2a", 0, 0, 0], ["Y", "4e", 0, 0, 0.2039], ["Y", "4e", 0, 0, 0.4032], ["Ir", "2b", 0, 0, 0.5], ["S", "4e", 0, 0, 0.1049], ["S", "4e", 0, 0, 0.3027]], "relaxed_in": "r²SCAN", "before_relaxation": {"source": "a calculated one from the Alexandria database", "space_group": "I4/mmm", "cell": {"a": 3.958, "c": 28.138}, "sites": [["Y", "2a", 0, 0, 0], ["Y", "4e", 0, 0, 0.2033], ["Y", "4e", 0, 0, 0.4022], ["Ir", "2b", 0, 0, 0.5], ["S", "4e", 0, 0, 0.1044], ["S", "4e", 0, 0, 0.3023]]}}, "values": {"formation_energy_eV_per_atom": -1.957, "energy_above_hull_meV_per_atom": 44, "cohesive_energy_eV_per_atom": 5.91, "band_gap_eV": 0.0, "states_at_fermi_level_per_eV_per_atom": 0.44, "unenhanced_sommerfeld_coefficient_mJ_per_K2_per_mol_of_atoms": 1.03, "density_g_per_cm3": 5.82, "volume_Å3_per_atom": 21.82, "magnetic_order": "none", "formation_energy_with_spin_orbit_eV_per_atom": -1.948, "band_gap_with_spin_orbit_eV": 0.0, "states_at_fermi_level_with_spin_orbit_per_eV_per_atom": 0.46, "dimensions_of_bonding": 3, "is_polar": false, "nearest_neighbours_Å": {"Y–Ir": 2.72, "Y–S": 2.78}, "neighbours": {"Y1": "4 Ir at 2.79 Å and 2 S at 2.95 Å", "Y2": "6 S (1 at 2.78 and 5 at 2.79 Å) [YS₆ octahedron, angles 86 to 94°]", "Y3": "1 Ir at 2.72 Å and 5 S (4 at 2.79 and 1 at 2.83 Å)", "Ir": "6 Y (2 at 2.72 and 4 at 2.79 Å) [octahedron]", "S1": "6 Y (5 at 2.79 and 1 at 2.95 Å)", "S2": "6 Y (1 at 2.78, 4 at 2.79 and 1 at 2.83 Å)"}, "shortest_distances_of_other_pairs_Å": {"Y–Y": 3.81, "Ir–Ir": 3.94}, "lowest_mixture_of_other_formulas": [{"formula": "Y6IrS5", "space_group": "C2/m", "share_of_atoms": 0.96, "formation_energy_eV_per_atom": -2.048, "structure_is_from": "Alexandria"}, {"formula": "Y4Ir3", "space_group": "R-3m", "share_of_atoms": 0.028, "formation_energy_eV_per_atom": -0.859, "structure_is_from": "Alexandria"}, {"formula": "YIr2", "space_group": "Fd-3m", "share_of_atoms": 0.012, "formation_energy_eV_per_atom": -0.872, "structure_is_from": "the Materials Project"}], "energy_above_that_mixture_meV_per_atom": 44}, "notes_on_the_results": {"notes": ["Through its 2 S, Y1 shares corners with 10 Y (Y–S–Y 85 to 180°). Through its 6 S, Y2 shares edges with 12 Y, and corners with 6 Y (Y–S–Y 172 to 180°). Through its 5 S, Y3 shares edges with 8 Y, and corners with 9 Y (Y–S–Y 85 to 180°). That count leaves out Ir.", "No lower state came from starting with parallel or opposed spins."]}, "run_times": {"relaxation_and_ground_state": ["The learned potential PET-MAD, first guess at the structure, which DFT may not use (10 atoms): 11 s on 4 vCPUs (AMD EPYC).", "r²SCAN single point, 12 runs (10 atoms): from 9 s (49 k-points, spin-polarised) to 23 s (243 k-points, spin-polarised, light settings) on 4 vCPUs (AMD EPYC), summing to 2.9 min.", "r²SCAN single point, 2 runs (20 atoms, 100 k-points, spin-polarised, light settings): 13 to 16 s each on 16 vCPUs (AMD EPYC).", "r²SCAN relaxation (10 atoms, 200 k-points, 4 steps): 9 s on 16 vCPUs (AMD EPYC).", "r²SCAN single point with band energies (10 atoms, 200 k-points, bands at 119 k-points): 9 s on 16 vCPUs (AMD EPYC).", "r²SCAN single point with density of states (10 atoms, 81 k-points, 648-point k-mesh for the density of states): 14 s on 4 vCPUs (AMD EPYC).", "r²SCAN+SOC single point with density of states (10 atoms, 81 k-points, 648-point k-mesh for the density of states): 16 s on 16 vCPUs (AMD EPYC).", "Together these used 30 vCPU-minutes."]}}